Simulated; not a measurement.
{"formula": "Cs2SiF6", "space_group": "Fm-3m", "property": "electric field gradients and quadrupole couplings", "method": {"name": "r²SCAN", "program": "our DFT code", "known_error": "In our tests on 74 crystals, 83 quadrupole couplings of various elements lay typically 10% from the measured ones, and within 25% four times in five, though small ones can be far off."}, "notes": ["The gradients are for atoms at rest. Vzz is the tensor's principal value of largest size.", "The remaining notes are on the crystal's structure and ground state.", "The gap of a halide in r²SCAN is typically 25 to 35% too narrow, by our tests."], "caution": "The crystal's structure or ground state is in some doubt; see the notes after the results.", "structure": {"cell": {"a": 8.885}, "sites": [["Cs", "8c", 0.25, 0.25, 0.25], ["Si", "4a", 0, 0, 0], ["F", "24e", 0.1913, 0, 0]], "relaxed_in": "r²SCAN", "starting_structure": "a measured one from the Crystallography Open Database"}, "values": {"sites": {"Cs": {"Vzz_1e21_V_per_m2": 0.0}, "Si": {"Vzz_1e21_V_per_m2": 0.0}, "F": {"Vzz_1e21_V_per_m2": 11.1, "asymmetry": 0.0, "Vzz_axis": "along ⟨100⟩ (towards a neighbouring Si)"}}}, "ground_state": {"method": "r²SCAN", "program": "our DFT code", "energy_above_hull_meV_per_atom": 0, "magnetic_order": "none"}, "notes_on_the_results": {"notes": ["Among the atoms of F, Vzz lies along 3 different directions.", "By Löwdin's projections, F's p orbital along the axis of Vzz holds 1.79 electrons, and the two across it 1.92 each on average. These counts move charge from anions to cations, so they compare only between sites with like neighbours, and to about 0.03 electron. In our tests an imbalance of under 0.2 electron followed the gradient poorly.", "The remaining notes are on the crystal's structure and ground state.", "Only estimates put some other structures of this formula higher, so one may still be lower. They rest partly on a stored DFT result in VASP's r²SCAN, shifted by a fit to the scale of our DFT code's r²SCAN, and partly on a structure that a learned potential relaxed, and DFT didn't."]}, "run_times": {"this_property": ["Our DFT code, r²SCAN single point with electric field gradients (9 atoms, 6×6×6 k-mesh): 4 s on 4 vCPUs (AMD EPYC).", "Our DFT code, r²SCAN single point (9 atoms, 6×6×6 k-mesh): 5 s on 4 vCPUs (AMD EPYC).", "Together these used 36 vCPU-seconds."]}}